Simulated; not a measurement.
{"formula": "Sc6CoPt5", "space_group": "Cmmm", "property": "magnetic ground state among collinear orders", "method": {"name": "r²SCAN", "program": "dft", "known_error": "On metals of V to Ni other than oxides and halides in our tests, it told rightly whether a magnet has a net moment or is an antiferromagnet in 82 of 96, made strong magnets' net moments 14% too large on average, and gave moments to 13 of 22 that have no magnetic order. Its competing phases and elements may have used any of our builds. Put on one zero, their energies agreed within 0.13 meV per atom in nine of ten, but about one magnetic run in fifty ended in another state."}, "notes": ["The moments are spins alone, and a site's is that within a sphere whose radius is about 0.4 of its atom's shortest bond.", "A label such as Sc1 counts that element's sites, in the structure's order.", "The values with spin–orbit coupling rest on a further run, with no atom moved and the spins started along c. All the others leave it out.", "r²SCAN puts the magnetic metals Cr, Fe and Co too low in energy beside many of their compounds, so one that has been made can seem unstable, most of all where that element is among its competing phases.", "Plain r²SCAN's moments in the antiferromagnetic metals that we tested were about right where the measured ones are large, but 1 to 2 μB too high where those are about 2 μB or less. Plain r²SCAN also gives moments, small or large, to many metals that have no magnetic order."], "caution": "Some of these results are doubtful; see the notes after them.", "values": {"magnetic_order": "antiferromagnetic", "kind_of_order_is_decided_in_this_method": true, "net_moment_μB_per_formula_unit": 0.0, "site_moments_μB": {"Sc1": [0.07, -0.07], "Sc2": [0.05, -0.05], "Co": [1.68, -1.68], "Pt1": [0.04, -0.04], "Pt2": [0.06, -0.06]}, "with_spin_orbit": {"sizes_of_spin_moments_μB": {"Co": 1.69}}, "without_it_on_the_same_k_points": {"sizes_of_spin_moments_μB": {"Co": 1.68}}, "list_of_orders": [{"order": "the ground state's order (spins opposed in none of the Co–Co pairs at 4.60 Å, none at 6.59 Å and all at 7.28 Å)", "energy_meV_per_magnetic_atom": -58}, {"order": "spins opposed in none of the Co–Co pairs at 4.60 Å, all at 6.59 Å and all at 7.28 Å", "energy_meV_per_magnetic_atom": -21}, {"order": "spins opposed in all of the Co–Co pairs at 4.60 Å, none at 6.59 Å and half at 7.28 Å", "energy_meV_per_magnetic_atom": -19.0}, {"order": "parallel spins", "energy_meV_per_magnetic_atom": 0}]}, "structure": {"cell": {"a": 4.617, "b": 13.871, "c": 6.533}, "sites": [["Sc", "4k", 0, 0, 0.2478], ["Sc", "8n", 0, 0.335, 0.2484], ["Co", "2b", 0.5, 0, 0], ["Pt", "2c", 0.5, 0, 0.5], ["Pt", "4i", 0, 0.1634, 0], ["Pt", "4j", 0, 0.1704, 0.5]], "relaxed_in": "r²SCAN", "starting_structure": "a calculated one from the Alexandria database"}, "ground_state": {"method": "r²SCAN", "program": "dft", "energy_above_hull_meV_per_atom": 3}, "notes_on_the_results": {"notes": ["By their coarse meshes of k-points, the list's energies can be several meV off.", "Spins are parallel out to 6.53 Å, and opposed in all of the Co–Co pairs at 7.31 Å and in none at 8.00 Å. The spins form alternating (010) layers, 6.9 Å apart.", "This is the lowest state found from seven collinear starts. The list's distances and energies, per Co, are from rougher runs with fewer k-points, on the structure relaxed from parallel spins. With the two compared states relaxed and with the full k-points, this state lies 64 meV per Co below parallel spins. The list leaves out further states, from +3.3 up."]}}